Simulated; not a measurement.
{"formula": "BaSb2O6", "space_group": "Fddd", "property": "Mössbauer parameters", "of": {"nucleus": "121Sb"}, "method": {"name": "r²SCAN", "program": "dft", "known_error": "In our tests its isomer shifts missed 16 measured ones by 0.5 mm/s on average, and its quadrupole couplings missed 83 measured ones of various elements, three of them Sb's, by 10% in the median."}, "notes": ["The parameters are for atoms at rest. Velocities are for the γ ray of 37.13 keV. The coupling is eQVzz, for the ground level's tabulated quadrupole moment Q of −543 mb (Stone, IAEA, INDC(NDS)-0833, 2021).", "The isomer shift is against InSb, from the density at the nucleus by a straight line that is fitted to the measured shifts of 16 sites. In our tests that line put InSb itself at +0.47 mm/s, and not at zero. How well it ranks similar crystals hasn't been tested.", "Spin–orbit coupling is left out, which can move the gradients at and beside Sb. In our tests it moved some heavy elements' by next to nothing, and Bi's in Bi₂Se₃ by over half.", "The remaining notes are on the crystal's structure and ground state.", "The gap in r²SCAN is typically 20 to 30% too narrow, by our tests."], "values": {"sites": {"Sb": {"isomer_shift_mm_per_s": 7.7, "quadrupole_coupling_mm_per_s": -2.79, "Vzz_1e21_V_per_m2": 6.37, "asymmetry": 0.76, "Vzz_axis": "at 66° to its shortest bond (to O)"}}}, "structure": {"origin_choice": 2, "cell": {"a": 7.673, "b": 7.904, "c": 18.361}, "sites": [["Ba", "8a", 0.125, 0.125, 0.125], ["Sb", "16g", 0.125, 0.125, 0.5399], ["O", "16e", 0.4635, 0.125, 0.125], ["O", "32h", 0.0871, 0.3761, 0.0252]], "relaxed_in": "r²SCAN", "starting_structure": "a guess, made by putting other elements into another crystal's structure, and relaxing or resizing it with learned potentials"}, "ground_state": {"method": "r²SCAN", "program": "dft", "energy_above_hull_meV_per_atom": 51, "magnetic_order": "none"}, "notes_on_the_results": {"notes": ["By Löwdin's projections, Sb's valence shell holds 1.00 s and 1.76 p electrons, of which the p orbital along the axis of Vzz holds 0.58 electrons, and the two across it 0.59 each on average. These counts move charge from anions to cations, so they compare only between sites with like neighbours, and to about 0.03 electron. In our tests an imbalance of under 0.2 electron followed the gradient poorly. In a few test crystals an s electron was worth about −19 mm/s of shift, and a p electron +1.", "The remaining notes are on the crystal's structure and ground state.", "The crystal lies 51 meV per atom above another structure of this formula, a measured one (COD 2009658) in space group P-31m."]}, "run_times": {"this_property": ["r²SCAN single point with electric field gradients (18 atoms, 147 k-points): 30 s on 4 vCPUs (Intel Xeon).", "r²SCAN single point (18 atoms, 147 k-points): 48 s on 4 vCPUs (Intel Xeon).", "Together these used 5.2 vCPU-minutes."]}}